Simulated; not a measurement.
{"formula": "AgCrGeSe3", "space_group": "Cmcm", "property": "magnetic ordering temperature, exchange couplings and magnons", "method": {"name": "r²SCAN fit to collinear orders' energies, with a classical Monte Carlo", "program": "The DFT code and UppASD 6.0.2", "known_error": "On insulators in our tests, it came within a quarter of the measured ordering temperature for 8 of 17, and was mostly too high."}, "notes": ["These values belong to the calculated collinear order, which may well not be the real one, and another order would have others.", "The couplings are from the energies of collinear orders, with the relaxed crystal held. 17 runs were made, in cells of up to 36 atoms. The k-meshes have 96 to 270 points.", "The magnons are from linear spin-wave theory without anisotropy.", "The Curie–Weiss temperature is much rougher than an ordering temperature, and can have the wrong sign where couplings compete.", "A coupling's neighbours are the number of such pairs that an atom of its first site has, on average.", "With the same couplings, quantum spins S would have mean-field and Curie–Weiss temperatures (S + 1)/S times as large as these classical ones.", "For Cr, Mn, Fe and Ni, r²SCAN's couplings are about 1.2 to 2.2 times too strong (judging by Alaei et al., arXiv:2504.15764). Classical spins order too low, which partly hides that in the temperature.", "The remaining notes are on the crystal's structure and ground state.", "r²SCAN can choose the wrong magnetic order, or give one to a crystal that really has none."], "caution": "The crystal's structure or ground state is in some doubt; see the notes after the results.", "structure": {"cell": {"a": 3.688, "b": 14.066, "c": 10.163}, "sites": [["Ag", "4c", 0, 0.3165, 0.25], ["Cr", "4a", 0, 0, 0], ["Ge", "4c", 0, 0.666, 0.25], ["Se", "4c", 0, 0.0408, 0.25], ["Se", "8f", 0, 0.3772, 0.0157]], "relaxed_in": "r²SCAN", "starting_structure": "a calculated one from the Open Quantum Materials Database"}, "values": {"neel_temperature_K": 50, "mean_field_temperature_K": 121, "curie_weiss_temperature_K": 55, "model_keeps_the_order": true, "magnon_bandwidth_meV": 43, "fastest_magnon_speed_km_per_s": 4.4, "slowest_magnon_speed_km_per_s": 1.7, "mean_spins_with_what_they_induce_μB": {"Cr": 3.0}, "chief_couplings": [{"pair": "Cr–Cr", "distance_Å": 3.69, "neighbours": 2, "spins": "parallel", "J_meV": 14.4}, {"pair": "Cr–Cr", "distance_Å": 5.08, "neighbours": 2, "spins": "opposed", "J_meV": -4.4}, {"pair": "Cr–Cr", "distance_Å": 6.28, "neighbours": 4, "spins": "opposed", "J_meV": 0.46}, {"pair": "Cr–Cr", "distance_Å": 7.27, "neighbours": 4, "spins": "parallel", "J_meV": -0.23}, {"pair": "Cr–Cr", "distance_Å": 7.38, "neighbours": 2, "spins": "parallel", "J_meV": -2.5}, {"pair": "Cr–Cr", "distance_Å": 8.87, "neighbours": 8, "spins": "opposed", "J_meV": -0.19}]}, "ground_state": {"method": "r²SCAN", "program": "dft", "energy_above_hull_meV_per_atom": 75, "magnetic_order": "antiferromagnetic"}, "notes_on_the_results": {"notes": ["They are fitted to E = −Σ J e·e over pairs of unit vectors, so a positive J favours parallel spins. There are 6 couplings, out to 8.9 Å, which take in those of longer bonds. The fit misses the energies by 0.06 meV per spin, where those energies span 38 meV per spin.", "All of one atom's couplings add up to: Cr +31.4 meV. In such a sum each counts as positive where it favours this order. In the model, parallel spins lie 8.5 meV per spin above this order, with the structure held.", "In the model this order is stable against every small turn, so no spiral, canting or other order lies lower.", "The remaining notes are on the crystal's structure and ground state.", "Without a U, the gap in r²SCAN of a compound with moments on an open d shell can be several times too narrow."]}, "run_times": {"this_property": ["r²SCAN single point, 12 runs (spin-polarised): from 53 s (12 atoms, 270 k-points) to 16 min (24 atoms, 135 k-points) on 4 vCPUs (Intel Xeon), summing to 78 min.", "r²SCAN single point, 5 runs (36 atoms, 96 k-points, spin-polarised): 2.1 to 6.5 min each on 16 vCPUs (Intel Xeon), summing to 17 min.", "UppASD, classical Heisenberg Monte Carlo temperature scan with the model's ground state and spin waves (2 spins and 22 couplings per cell, supercells of some thousands of spins): 17 s on 16 vCPUs (AMD EPYC).", "Together these used 9.9 vCPU-hours."]}}